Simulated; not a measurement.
{"formula": "AcMg2Ag", "space_group": "Cmcm", "property": "orbital make-up of the electronic states", "method": {"name": "r²SCAN, with Löwdin's projections of the states", "program": "our DFT code", "known_error": "In our tests on 61 crystals, our DFT code and VASP agreed within 0.05 eV on a centre and 1 point on a share nine times in ten, but another choice of orbitals often changes a share by 10 to 60% of itself, and typically moves a centre by 0.1 eV, or by 0.3 for an early metal's d and 0.7 for a metal's p."}, "notes": ["Our DFT code projects the states on free atoms' orbitals, made orthogonal by Löwdin's method, and our own script averages over energy, so counts and shares are approximate.", "A shell's centre is the mean energy of the middle 80% of its filled states, over all its element's atoms, and its marks are the means around their 10% and 90% points. Its count includes its share of the bonds, so a formally empty shell has one too.", "Energies are from the Fermi level, and states are counted down to −12 eV, or −17 for Ac 6d. A shell may have gaps between its marks, so its centre is a mean and needn't be a level. Weight in a distant band can pull a mark far out, and the centre too.", "Densities of states are of both spins, and are converged to about 5%, except beside narrow peaks and in dips. Those at the Fermi level are averaged over about 0.1 eV, so beside a steep edge they take in its tail.", "The rest of the states lies in shells that aren't named, such as most elements' outer s, or in no orbital, as between the atoms. Most metals' empty p shells aren't projected on, so their neighbours' counts and shares take in part of that weight.", "The d shell of Ac is wide enough to take in part of the neighbours' states, so its weight in the filled states and at the Fermi level can be too high.", "The f shell of Ac is empty in the free atom, so its count is mixed in from other states, and its weight in the filled states and at the Fermi level depends much on the projection.", "The values leave out spin–orbit coupling."], "structure": {"cell": {"a": 4.718, "b": 11.064, "c": 8.287}, "sites": [["Ac", "4c", 0, 0.0573, 0.25], ["Mg", "8f", 0, 0.3459, 0.0567], ["Ag", "4c", 0, 0.7719, 0.25]], "relaxed_in": "r²SCAN", "starting_structure": "a calculated one from the Open Quantum Materials Database"}, "values": {"filled_shells": {"Ac 6d": {"electrons_per_atom": 2.9, "centre_eV": -1.72, "lower_mark_eV": -4.7, "upper_mark_eV": -0.3}, "Ac 5f": {"electrons_per_atom": 0.4, "centre_eV": -1.71, "lower_mark_eV": -5.0, "upper_mark_eV": -0.3}, "Ag 4d": {"electrons_per_atom": 9.8, "centre_eV": -5.43, "lower_mark_eV": -5.6, "upper_mark_eV": -5.2}}, "states_at_the_fermi_level_per_eV_per_atom": 0.56, "mean_states_per_eV_per_atom_in_ranges_from_the_fermi_level": {"−1.5 to 0 eV": 0.52, "−0.3 to 0 eV": 0.51, "0 to 0.3 eV": 0.63, "0 to 1.5 eV": 0.71}, "shares_at_the_fermi_level_percent": {"Ac 6d": 55, "Ac 5f": 7, "Ag 4d": 1, "the rest": 36}, "states_at_the_fermi_level_per_eV_per_atom_of_its_element": {"Ac 6d": 1.23, "Ac 5f": 0.16, "Ag 4d": 0.029}}, "ground_state": {"method": "r²SCAN", "program": "our DFT code", "energy_above_hull_meV_per_atom": 0, "magnetic_order": "none"}, "notes_on_the_results": {"notes": ["Within 1.5 eV of the Fermi level the density of states, per eV and atom and averaged over about 0.1 eV, is highest (1.05) at +1.10 eV. Within 1.5 eV of the Fermi level it is lowest (0.29) at +0.75 eV."]}, "run_times": {"this_property": ["Our DFT code, r²SCAN single point with density of states (8 atoms, 320 k-points, 1,800-point k-mesh for the density of states): 20 s on 16 vCPUs (AMD EPYC)."]}}